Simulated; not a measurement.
{"formula": "Ca3PdBi3", "space_group": "C2/m", "property": "Bader charges", "method": {"name": "r²SCAN+rVV10, with Bader's analysis of the density", "program": "our DFT code", "known_error": "In our tests on over 100 crystals, our DFT code's and VASP's mean charges of an element differed by 0.01 e in the median, and by about 0.3 e at most, in perchlorates, where our DFT code's match a calculation with all the electrons."}, "notes": ["Sites are numbered by element in the order of the structure's list, and are given only where an element's atoms differ by 0.05 e or more.", "A Bader charge is not an oxidation state: in a salt it's usually smaller, and in an alloy it also counts how the atoms share the space.", "Our own script averages the atoms' charges, and gives any maximum of the density on a bond between two like atoms of a non-metal or metalloid to those atoms.", "Electrons between the atoms, as in an electride, count as an atom's unless the density has a maximum there.", "The values leave out spin–orbit coupling."], "values": {"mean_charges_e": {"Ca": 1.37, "Pd": -0.83, "Bi": -1.1}, "charges_of_unlike_sites_e": {"Bi1": -1.4, "Bi2": -0.67, "Bi3": -1.22}, "mean_basin_volumes_Å3": {"Ca": 15.5, "Pd": 26.1, "Bi": 42.3}}, "structure": {"cell": {"a": 11.872, "b": 4.543, "c": 15.258, "beta": 104.34}, "sites": [["Ca", "4i", 0.0478, 0, 0.3934], ["Ca", "4i", 0.0682, 0, 0.9127], ["Ca", "4i", 0.2484, 0, 0.2315], ["Pd", "4i", 0.2719, 0, 0.6131], ["Bi", "4i", 0.3404, 0, 0.9254], ["Bi", "4i", 0.3554, 0, 0.4467], ["Bi", "4i", 0.4647, 0, 0.7598]], "relaxed_in": "r²SCAN+rVV10", "starting_structure": "a calculated one from the Alexandria database"}, "ground_state": {"method": "r²SCAN+rVV10", "program": "our DFT code", "energy_above_hull_meV_per_atom": 63, "magnetic_order": "none"}, "run_times": {"this_property": ["Our DFT code, r²SCAN+rVV10 single point with Bader charges (14 atoms, 288 k-points): 26 s on 16 vCPUs (AMD EPYC)."]}}